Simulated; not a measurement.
{"formula": "RbCdFeCl5", "space_group": "C2/c", "property": "Bader charges", "method": {"name": "r²SCAN+U+rVV10 (U = 2.5 eV on Fe), with Bader's analysis of the density", "program": "our DFT code", "known_error": "In our tests on over 100 crystals, our DFT code's and VASP's mean charges of an element differed by 0.01 e in the median, and by about 0.3 e at most, in perchlorates, where our DFT code's match a calculation with all the electrons."}, "notes": ["Sites are numbered by element in the order of the structure's list, and are given only where an element's atoms differ by 0.05 e or more.", "A Bader charge is not an oxidation state: in a salt it's usually smaller, and in an alloy it also counts how the atoms share the space.", "Our own script averages the atoms' charges, and gives any maximum of the density on a bond between two like atoms of a non-metal or metalloid to those atoms.", "The remaining notes are on the crystal's structure and ground state.", "In our tests on five chlorides and bromides, the gap in r²SCAN with a U was up to 1.5 eV too narrow.", "r²SCAN+U+rVV10 can choose the wrong magnetic order, or give one to a crystal that really has none."], "structure": {"cell": {"a": 8.659, "b": 11.847, "c": 9.271, "beta": 111.03}, "sites": [["Rb", "4e", 0, 0.35, 0.25], ["Cd", "4a", 0, 0, 0], ["Fe", "4e", 0, 0.6851, 0.25], ["Cl", "4e", 0, 0.0798, 0.25], ["Cl", "8f", 0.1136, 0.204, 0.6076], ["Cl", "8f", 0.1828, 0.4252, 0.9462]], "relaxed_in": "r²SCAN+U+rVV10 (U = 2.5 eV on Fe)", "starting_structure": "a calculated one from the Alexandria database"}, "values": {"mean_charges_e": {"Rb": 0.87, "Cd": 1.24, "Fe": 1.33, "Cl": -0.69}, "charges_of_unlike_sites_e": {"Cl1": -0.64, "Cl2": -0.69, "Cl3": -0.71}, "mean_basin_volumes_Å3": {"Rb": 27.6, "Cd": 16.1, "Fe": 13.8, "Cl": 32.8}}, "ground_state": {"method": "r²SCAN+U+rVV10", "program": "our DFT code", "energy_above_hull_meV_per_atom": 51, "magnetic_order": "antiferromagnetic"}, "run_times": {"this_property": ["Our DFT code, r²SCAN+U+rVV10 single point with Bader charges (32 atoms, 48 k-points, spin-polarised): 80 s on 16 vCPUs (Intel Xeon)."]}}